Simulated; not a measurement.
{"material": "amorphous Si₃₂As₂₄Se₄₄", "family": "infrared chalcogenide glasses", "design": {"base": "Se", "second": "Si", "second_percent": 32, "third": "As", "third_percent": 24, "fourth": null, "fourth_percent": 0}, "nominal_atomic_percent": {"As": 24.0, "Se": 44.0, "Si": 32.0}, "method": "A learned potential (a NEP) cooled 6 melts of about 100 atoms (starting temperature 1200 K) at 0.7 K/ps, under 0.3 GPa, and another, PET-MAD, annealed them. r²SCAN+rVV10 then relaxed each glass's atoms and volume at 0 K. The melts were cooled under a load, which was chosen to bring six trial glasses near their measured densities. So fast a quench leaves more disorder than a real glass has, and the composition may really crystallise or unmix. VASP then calculated the cells in r²SCAN+rVV10 at one k-point, without spin. A cell counts as relaxed if no force is over 0.15 eV/Å. A learned potential proposes how the ions follow a strain or a field, and directions in which it slides are pinned. That can leave one cell's modulus a fifth too high. The moduli are Voigt's averages, an upper bound. Neighbours are counted within 0.4 Å of the sum of their covalent radii but not across four-membered rings, and their means are over the atoms. The mean bond length averages each kind of bond's median. The formation energy is from the elements' crystals and molecules, whose runs had their own cutoff and k-meshes, with no correction. The electrons' responses are plain r²SCAN's. The spectrum is of independent electrons on a finer mesh, with the empty bands raised by HSE06's shift. Tauc's line is fitted where α is 100,000 to 400,000 per cm. The index is at 1550 nm, from that spectrum alone. The index leaves out the defects' absorption, below the Tauc gap or under 0.25 eV in r²SCAN. A nearly gapless cell's index can be a fifth from the others'.", "check_against_measurements": {"summary": "Against measurements on chalcogenide films and glasses, this method's mean error, and its root-mean-square error in a change, were: density 3% low and 4% (32 cases, and 1 with no value); Young's modulus 14% low and 20% (32 cases); index 7% high and 11% (18 cases); dielectric constant κ 4% high and 24% (8 cases, and 2 with no value); Tauc gap 22% low and 29% (27 cases). Over amorphous materials of all sorts, they were 1% high and 2% for 50 bond lengths, and 1% high and 13% for 53 coordination numbers. Between like materials the Tauc gap did no better than predicting no change. There were too few cases to judge dielectric constant κ. No formation energy or thermal conductivity was compared.", "properties": {"density": {"bar": "met", "least_change_taken_as_resolved": "10%"}, "Young's modulus": {"bar": "missed, with an error in a change of 20%, against a bar of 13% and 44% for predicting no change", "least_change_taken_as_resolved": "22%"}, "refractive index": {"bar": "missed, with an error in a change of 11%, against a bar of 3.5% and 22% for predicting no change", "least_change_taken_as_resolved": "13%"}, "mean bond length": {"bar": "missed, with an error in a change of 2.7% among films, against a bar of 2% and 22% for predicting no change", "least_change_taken_as_resolved": "4%"}, "mean coordination number": {"bar": "missed, with an error in a change of 13% (15% among films), against a bar of 10% and 69% for predicting no change", "least_change_taken_as_resolved": "17%"}}, "failed": {"Tauc gap, between like materials": "an error in a change of 29%, against a bar of 9% and 24% for predicting no change"}}, "remarks": ["Tauc's line is fitted to the cells' mean r²SCAN spectrum of independent electrons, raised by that much, where α is 100,000 to 400,000 cm⁻¹."], "density_g_per_cm3": {"mean": 3.507, "standard_error": 0.083, "cells": 6}, "youngs_modulus_gpa": {"mean": 20.354, "standard_error": 1.897, "cells": 6}, "refractive_index": {"mean": 2.487, "standard_error": 0.014, "cells": 4}, "static_dielectric_constant": {"mean": 7.882, "standard_error": 0.328, "cells": 4}, "tauc_gap_ev": {"mean": 2.034, "standard_error": 0.011, "cells": 4}, "mean_coordination": {"mean": 2.877, "standard_error": 0.003, "cells": 6}, "mean_bond_length_angstrom": {"mean": 2.348, "standard_error": 0.001, "cells": 6}, "formation_energy_ev_per_atom": {"mean": -0.223, "standard_error": 0.002, "cells": 6}, "reuss_lower_bound_on_youngs_modulus_gpa": 17.267, "neighbours": {"As": {"As": {"number": 1.306, "median_distance_angstrom": 2.497}, "Se": {"number": 0.326, "median_distance_angstrom": 2.427}, "Si": {"number": 1.347, "median_distance_angstrom": 2.389}}, "Se": {"As": {"number": 0.178, "median_distance_angstrom": 2.427}, "Si": {"number": 1.826, "median_distance_angstrom": 2.295}}, "Si": {"As": {"number": 1.01, "median_distance_angstrom": 2.389}, "Se": {"number": 2.51, "median_distance_angstrom": 2.295}, "Si": {"number": 0.479, "median_distance_angstrom": 2.355}}}, "spectrum": {"note": "Near and below the gap it includes the defect states that so fast a quench leaves.", "photon_energy_ev": [1.0, 1.5, 2.0, 2.5, 3.0, 3.5, 4.0, 4.5, 5.0], "epsilon_2": [0.001, 0.163, 0.502, 1.201, 2.563, 4.309, 6.03, 7.668, 8.589]}, "notes_on_the_results": {"remarks": ["HSE06's highest filled and lowest empty levels at Γ, which may be a defect's, lie 1.63, 1.32, 1.43, 1.16 eV apart in the cells. It puts the six levels on each side of the gap 0.50 eV further apart, on average, than r²SCAN does.", "The cells' own indices are 2.447, 2.508, 2.502, 2.488, and those cells' mean density is 3.541 g/cm³."]}, "run_times": ["melt and quench on a learned NEP in LAMMPS, and an anneal on PET-MAD-S 1.6, 6 runs (100 atoms): 840 to 1,189 s each on 4 vCPUs (AMD EPYC, Intel Xeon).", "r²SCAN+rVV10 relaxation in VASP, 6 runs (100 atoms): 295 to 723 s each on 16 vCPUs (AMD EPYC, Intel Xeon).", "r²SCAN response to a field in VASP, 4 runs (100 atoms): 866 to 1,746 s each on 16 vCPUs (AMD EPYC, Intel Xeon).", "r²SCAN+rVV10 force constants in VASP, 4 runs (100 atoms): 417 to 764 s each on 16 vCPUs (AMD EPYC).", "r²SCAN+rVV10 elastic constants in VASP, 6 runs (100 atoms): 913 to 2,140 s each on 16 vCPUs (AMD EPYC).", "HSE06 levels in VASP, 4 runs (100 atoms): 165 to 197 s each on 16 vCPUs (AMD EPYC, Intel Xeon).", "r²SCAN optical spectrum in VASP, 4 runs (100 atoms): 309 to 499 s each on 16 vCPUs (AMD EPYC, Intel Xeon)."]}